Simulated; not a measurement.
{"formula": "LiAl(NH2)4", "space_group": "P2_1/c", "property": "doping limits", "method": {"name": "r²SCAN+rVV10 supercells of the charged native defects, at one k-point, corrected for their size, and set against HSE06's band edges", "program": "VASP 6.6.1, with our DFT code for the band edges and the permittivity, and pydefect 0.10.1 for the correction", "known_error": "Where two crystals' limits differed by 0.75 eV or more, the one with the lower value had reached the higher measured carrier density in 26 of 26 p-type pairs, mostly against three oxides, and 36 of 47 n-type ones, and in wide gaps the limits can be too hopeful by 0.7 eV or more."}, "notes": ["A limit is the Fermi level at which the first of these native defects costs nothing, and says nothing of whether a dopant dissolves or is shallow.", "The remaining notes are on the crystal's structure and ground state.", "The gap in r²SCAN+rVV10 is typically 20 to 30% too narrow, by our tests."], "caution": "The crystal's structure or ground state is in some doubt; see the notes after the results.", "values": {"host_band_gap_eV": 5.01, "p_type_limit_above_valence_band_eV": null, "n_type_limit_below_conduction_band_eV": null, "growth_for_these_limits": "the one that needs the least gas"}, "structure": {"cell": {"a": 7.173, "b": 7.07, "c": 11.601, "beta": 126.99}, "sites": [["Li", "4e", 0.1507, 0.0384, 0.3772], ["Al", "4e", 0.3631, 0.7373, 0.3569], ["N", "4e", 0.2063, 0.5404, 0.2252], ["N", "4e", 0.2578, 0.7409, 0.969], ["N", "4e", 0.2618, 0.5381, 0.75], ["N", "4e", 0.3113, 0.2382, 0.017], ["H", "4e", 0.1023, 0.6953, 0.4274], ["H", "4e", 0.1421, 0.5592, 0.6422], ["H", "4e", 0.2088, 0.5474, 0.1385], ["H", "4e", 0.2368, 0.2498, 0.5686], ["H", "4e", 0.2461, 0.115, 0.9605], ["H", "4e", 0.2525, 0.0942, 0.7633], ["H", "4e", 0.3657, 0.7203, 0.5742], ["H", "4e", 0.3913, 0.038, 0.2605]], "relaxed_in": "r²SCAN+rVV10", "starting_structure": "a calculated one from the Open Quantum Materials Database"}, "ground_state": {"method": "r²SCAN+rVV10", "program": "our DFT code", "energy_above_hull_meV_per_atom": 0, "magnetic_order": "none"}, "notes_on_the_results": {"notes": ["The limits are from vacancies of Li, Al, N and H; the vacancy of a whole NH₂ ion; interstitial Li, Al, N and H; the antisites N on Li, N on Al, N on H, Li on N, Al on N, Al on Li, H on N, Li on Al and H on Al. Of the sites of N and H, only three each were calculated. Net charges are in brackets, with any spin. With its electrons paired, each is taken at its usual charges, or, if it has none, at growing charges of both signs, up to one that is too great for it, and beyond 4 only as far as its ions' full charges lead. Unpaired electrons are tried where one of those states has a level for them. A listed state needn't be the defect's stable one anywhere in the gap, and at a high charge may include carriers that the host traps beside it. No molecular ion was calculated as an interstitial. The supercell has 112 atoms, and its images lie 10.1 Å apart. There, at one mean-value k-point, away from Γ, VASP relaxed 164 defect structures with PBEsol, and then, with r²SCAN+rVV10, each defect's best at each charge that it held. A relaxation stops, often at its first step in the second functional, once it is predicted to gain under 4 meV more in the first or 8 meV in the second, and that gain is counted. One that runs out of steps may have up to 50 meV left. The size correction (after Kumagai and Oba) uses a static permittivity of 3.7 to 4.4 by axis.", "Aligned by the mean electrostatic potential, HSE06's valence-band top lies 0.69 eV below r²SCAN+rVV10's, and its conduction-band bottom 0.38 eV above r²SCAN+rVV10's, whose gap is 3.94 eV with the supercell's settings. HSE06 can make a gap this wide too narrow, and both limits too hopeful. In our tests the limits were up to 0.7 eV too hopeful in main-group oxides and nitrides, and the gaps fell shortest in salts, while those of titanates and a tantalate were about right. The chemical potentials are bounded by the crystal's competing phases, calculated in our DFT code with r²SCAN+rVV10 at 0 K, and by H₂ and N₂ at 1000 K and 1 bar, with free energies from CODATA and the NIST-JANAF tables. Any lower form of its own formula is ignored.", "p-type limit: not settled, since the atoms didn't settle around one form of interstitial H (+) and Al on N (4+), which might pin first. The structures that did settle put it at 2.49 eV or more, counted from the valence-band top into the gap. With the Fermi level at that value, interstitial Li (+) costs nothing. This is with chemical potentials, counted from the elements at 0 K, of −1.01 eV for Li, −2.33 eV for Al, −1.03 eV for N and −0.15 eV for H, in equilibrium with N₂ gas at 1000 K and 1 bar, solid AlN from the Materials Project and solid LiNH₂ from the Materials Project. By these energies the crystal can't form from H₂ and N₂ at 1000 K and 1 bar (−0.71 eV for H and −1.03 eV for N), so the growth that needs the least of those gases is taken, whether or not it is the best. For p-type doping it is usually the worst.", "In that growth, with the Fermi level at the valence-band top, the formation energies, in the order in which the donors would pin it, are −2.49 eV for interstitial Li (+), −2.07 eV for interstitial H (+), −3.08 eV for Al on Li (2+), −0.68 eV for the N vacancy (+), 0.88 eV for Al on Li (+, spin 1/2) and 3.66 eV for N on Al (2+). For a lower form of the N vacancy (+), the NH₂ vacancy (+), interstitial N (+), interstitial N (3+), interstitial Al (3+), N on Li (2+), N on H (2+), Li on N (2+), Al on N (2+) and H on N (2+) there is only a rough estimate from PBEsol, by which each would pin the Fermi level later. Interstitial Li (+) has 4 N at 1.99 to 2.27 Å and 2 H at 2.24 to 2.31 Å.", "n-type limit: not settled, since the atoms didn't settle around the Li vacancy (−) and H on Al (2−), which might pin first. The structures that did settle put it at −0.28 eV or more, counted from the conduction-band bottom into the gap. Only with the Fermi level at that value would Li on Al (2−) cost nothing. This is in the same growth.", "In that growth, with the Fermi level at the conduction-band bottom, the formation energies, in the order in which the acceptors would pin it, are 0.55 eV for Li on Al (2−), 0.30 eV for the H vacancy (−), 0.30 eV for interstitial H (−), 2.28 eV for the Al vacancy (3−), 1.03 eV for the N vacancy (−), 2.14 eV for Li on Al (−, spin 1/2), 2.34 eV for interstitial N (−), 5.42 eV for Al on N (2−) and 4.77 eV for Al on N (−, spin 1/2). Where a defect costs more at a greater charge, by these energies it never takes that charge with the Fermi level in the gap. For a lower form of the N vacancy (−), the Al vacancy (2−), interstitial N (3−), N on Li (2−), N on Al (2−), N on Al (4−), N on H (2−) and Li on N (2−) there is only a rough estimate from PBEsol, by which each would pin the Fermi level later. Li on Al (2−) has 4 N at 2.10 to 2.23 Å, 7 H at 2.31 to 2.52 Å and 1 Li at 2.52 Å, where Al had 4 N at 1.87 Å, 6 H at 2.44 to 2.47 Å and 1 Li at 2.71 Å.", "The N vacancy (3+), the N vacancy (2+), N on Li (4+), N on Li (3+), N on Al (4+), N on Al (3+), N on H (4+), N on H (3+), Li on N (4+), Li on N (3+), Al on N (6+) and Al on N (5+) are left out, since each doesn't hold that charge here, and takes electrons from the valence band or from distant atoms. The N vacancy (3−), the N vacancy (2−), N on Li (4−), N on Li (3−), N on Al (6−), N on H (4−), N on H (3−), Li on N (4−), Li on N (3−), Al on N (4−) and Al on N (3−) are left out, since each doesn't hold that charge here, and gives electrons to the conduction band or to distant atoms. Whether a defect holds a charge was tested only in PBEsol or r²SCAN, so a state that is left out might be held with the Fermi level between r²SCAN's band edge and HSE06's. A hole or an electron in a wide orbital that is made of a band's own states is taken to move with that band's edge from r²SCAN to HSE06. The formation energies above include that change, which is 0.38 eV for Al on Li (+, spin 1/2).", "The remaining notes are on the crystal's structure and ground state.", "Learned potentials relaxed some other structures of this formula and put them higher, and DFT didn't calculate them, so one may still be lower."]}, "run_times": {"this_property": ["Our DFT code, r²SCAN single point, 2 runs (56 atoms): 7 s (96 k-points) and 12 s (24 k-points) on 16 vCPUs.", "Our DFT code, r²SCAN single point with band energies, 3 runs (56 atoms): from 5 s (24 k-points, bands at 5 k-points) to 14 s (48 k-points, bands at 4 k-points) on 16 vCPUs, summing to 28 s.", "Our DFT code, HSE06 single point (56 atoms, 12 k-points): 1.9 min on 16 vCPUs (Intel Xeon).", "Our DFT code, r²SCAN DFPT Γ-point phonons, permittivity and Born charges with their ground state (56 atoms, 24 k-points, further k-points of its own for the field's response): 1.9 min on 16 vCPUs (Intel Xeon).", "pydefect, finite-size charge corrections, 180 runs: 1 to 4 s each on 4 vCPUs, summing to 6.7 min.", "Our DFT code, r²SCAN DFPT permittivity and Born charges with their ground state (56 atoms, 24 k-points, further k-points of its own for the field's response): 22 s on 16 vCPUs (Intel Xeon).", "Our DFT code, RPA@r²SCAN dielectric matrix at one q-point with its ground state (56 atoms, 2 k-points, 1,960 empty bands, 150 eV screening cutoff): 3.3 min on 16 vCPUs (Intel Xeon).", "Our DFT code, DD-RSH-CAM single point (56 atoms, 12 k-points): 92 s on 16 vCPUs (Intel Xeon).", "Its runs, timed or not, include those on the perfect crystal, and any on an element, but not those behind its hull of competing phases."]}}